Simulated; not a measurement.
{"material": "amorphous SiO₂/largely crystalline HfO₂ with an oxide layer of 75% Al and 25% Ca", "family": "dipole layers between amorphous silica and largely crystalline hafnia", "design": {"dopant": "Ca", "codopant": "Al", "share": 75}, "added_cations_1e14_per_cm2": {"Al": 5.44, "Ca": 1.81}, "method": "Learned potentials made this structure. NEP89 quenched the two films, and PET-MAD relaxed them, and then, with every mass set to 25 u, melted the middle of the stack at 5000 K, held it at 3200 K for 4.5 ps, cooled it to 1400 K in 9 ps and then to 100 K, and relaxed it. r²SCAN at 500 eV (PAW, Γ point, dipole correction) then relaxed it for up to 12 steps, towards 0.12 eV/Å. Atoms tagged 0 stayed where the potentials put them, and those tagged 2 moved as one body. The undoped stacks' and crystalline oxides' values were calculated beforehand in the DFT code, with the same PAW files. A threshold shift is the vacuum step of a blank, which is the same stack with a layer of HfO₂, less this stack's.", "check_against_measurements": "This method missed its check: for six elements, differences between mean shifts were 0.32 V off, where 0.25 was allowed and predicting no change gives 0.44. That supports a large change's direction, and not its size. The other quantities are unchecked. Measured with Al alone, in other stacks: +40 mV for each 10¹⁴/cm² (Suarez-Segovia et al., IEEE Electron Device Letters), and +0.12 V for 0.56 nm of its oxide (Zheng et al., IEEE Transactions on Electron Devices, 2022). No measured shift was compared for Ca.", "limits": "There is no silicon channel, gate metal or fixed charge, and the layer was put at the interface by hand. The potentials have no explicit long-range electrostatics. PET-MAD's energies favour large dipoles more than r²SCAN's do, so it probably exaggerates differences between layers. The slab's free faces can set its gap. The melt's height is fixed by an assumed volume for each oxide, which the added thickness mostly repeats.", "note": "This is one small glass. Its step scatters from glass to glass by 0.6 to 1.2 V, depending on the layer, so only the mean of many is a prediction. A state's shares are as the DFT code divides it among the atoms, and another division would give other shares.", "zero_of_the_shifts": "The blank only adds HfO₂ to HfO₂, which should shift nothing, yet its vacuum step lies 0.26 ± 0.05 V from that of the stack with no layer, for an unknown cause. So the zero of these shifts is unsure by about that much, and those from the blank were mostly more negative than the measured ones. This layer's mean shift is negative from the blank and positive from the stack with no layer, so the calculation doesn't show which way it moves a threshold.", "threshold_shift_of_all_cells_V": {"mean": -0.211, "standard_error": 0.076, "cells": 126, "mean_from_the_stack_with_no_layer": 0.06}, "r2SCAN": {"vacuum_step_hafnia_less_silica_eV": -0.652, "slab_gap_eV": 4.004, "highest_filled_state_shares": {"Si": 0.02, "O": 0.95, "Hf": 0.01, "Al": 0.01, "Ca": 0.02}, "lowest_empty_state_shares": {"Si": 0.0, "O": 0.4, "Hf": 0.59, "Al": 0.0, "Ca": 0.0}, "threshold_shift_V": -1.126, "largest_force_left_eV_per_angstrom": 0.096, "dopants": {"Al": {"effective_coordination_number": 4.16, "oxygen_bond_angstrom": 1.792, "share_of_its_oxygens_on_Si": 0.43, "share_of_its_oxygens_on_Hf": 0.57}, "Ca": {"effective_coordination_number": 4.85, "oxygen_bond_angstrom": 2.37, "share_of_its_oxygens_on_Si": 0.42, "share_of_its_oxygens_on_Hf": 0.58}}, "Si_O_Si_bridges": 42, "oxygens_on_one_Si": 12, "O_O_bonds": 0}, "structure_from_the_learned_potentials": {"cell_angstrom": [10.5, 10.5, 29.0], "elements": "Si O O Si O O O O O O O O O O Si O O O O Si O Si O Si O O O Si O O Si O Si Si O O O O O Si O O Si Si Si Si Si O O O O O O Si Si O O O Si Si Si Si O O O O O O Si Si O O O O O Hf O O Hf Hf O O O Hf Hf O Hf O Hf O O Hf O O O O O O O O O O Hf Hf O Hf O Hf Hf Hf O O Hf O O O O O O O O Hf O O O O O O Hf O O Hf O Hf Hf O Hf O Hf Hf Hf O O O O O O Al Ca Al O O Al O Ca O O Al O O O Al Al", "tags": "0110000011001011011111110101001001100110111010111110011011000011000001101222211212122212221112222212212111211111211122111211212112221111222121221111111111111111111", "positions_angstrom": [[5.218, 5.362, 8.173], [1.711, 8.519, 12.932], [8.256, 3.834, 9.469], [4.324, 3.213, 6.284], [1.137, 1.319, 6.1], [6.629, 0.207, 6.302], [0.399, 10.289, 8.254], [4.559, 6.758, 7.614], [0.367, 4.482, 9.808], [1.415, 0.463, 11.981], [2.836, 3.386, 5.642], [2.194, 7.564, 6.83], [0.772, 8.909, 10.446], [7.838, 1.337, 8.42], [0.912, 2.944, 9.354], [8.827, 6.347, 9.868], [4.456, 1.588, 6.413], [8.889, 8.955, 9.756], [4.87, 6.721, 11.958], [9.602, 3.446, 13.508], [5.207, 5.565, 9.714], [4.182, 10.014, 9.58], [3.213, 0.704, 10.05], [7.032, 3.199, 12.05], [0.028, 6.51, 5.681], [0.465, 3.659, 12.668], [10.154, 7.907, 7.835], [0.778, 9.474, 12.013], [5.563, 3.87, 5.408], [4.366, 4.037, 7.706], [2.559, 1.397, 11.348], [4.326, 9.26, 6.461], [7.028, 4.199, 6.11], [9.344, 5.007, 9.276], [8.496, 7.399, 12.074], [3.38, 8.829, 8.826], [7.637, 2.713, 6.318], [4.719, 9.366, 10.955], [6.215, 2.215, 13.104], [1.472, 2.885, 6.378], [3.178, 4.8, 11.288], [6.648, 7.872, 10.376], [5.591, 8.142, 11.582], [0.607, 7.782, 6.512], [1.348, 6.976, 13.388], [0.201, 0.11, 6.633], [8.235, 7.675, 10.544], [5.854, 4.15, 11.54], [8.28, 4.031, 12.603], [9.82, 9.506, 12.803], [4.483, 1.622, 14.896], [1.792, 2.91, 7.97], [9.182, 0.542, 6.321], [4.692, 5.263, 11.211], [8.446, 2.233, 9.608], [9.522, 5.233, 7.731], [7.663, 1.978, 11.03], [1.853, 2.71, 10.637], [10.381, 8.952, 9.067], [7.81, 1.194, 6.818], [5.103, 0.162, 6.854], [3.623, 8.076, 7.4], [10.073, 2.035, 9.476], [9.251, 1.921, 13.769], [5.194, 0.178, 8.462], [0.514, 9.245, 5.797], [6.644, 5.122, 7.405], [0.252, 3.848, 5.905], [9.777, 5.136, 6.144], [4.615, 2.517, 13.561], [2.498, 6.302, 14.232], [8.309, 4.967, 5.422], [7.32, 2.173, 16.319], [5.455, 8.514, 21.767], [5.456, 5.795, 21.583], [1.958, 7.049, 23.165], [1.957, 5.796, 21.583], [9.235, 4.262, 17.908], [9.018, 5.883, 19.408], [5.453, 1.794, 23.156], [7.332, 1.919, 19.14], [3.703, 0.501, 23.521], [3.651, 1.96, 19.651], [7.204, 9.632, 22.053], [0.205, 4.386, 22.071], [1.952, 3.269, 21.774], [5.784, 0.968, 16.201], [7.201, 2.941, 23.59], [8.952, 1.794, 23.159], [8.954, 3.272, 21.778], [9.469, 7.052, 17.499], [3.539, 3.619, 18.109], [5.565, 4.764, 18.155], [7.204, 8.196, 23.587], [1.948, 0.545, 21.57], [8.959, 5.8, 21.589], [8.951, 0.547, 21.57], [1.957, 8.516, 21.767], [6.465, 9.669, 15.482], [0.202, 2.94, 23.592], [5.453, 0.543, 21.569], [7.332, 4.636, 19.905], [3.704, 4.384, 22.063], [1.866, 0.939, 19.379], [0.228, 4.626, 19.979], [5.631, 6.179, 19.569], [3.706, 8.197, 23.586], [1.962, 6.096, 19.487], [7.218, 3.491, 17.826], [0.283, 8.626, 18.317], [7.122, 9.989, 19.902], [3.601, 4.671, 19.86], [5.456, 7.048, 23.166], [3.791, 7.223, 19.77], [1.967, 9.976, 17.997], [3.778, 9.915, 19.93], [7.201, 0.499, 23.526], [3.708, 5.752, 23.538], [2.027, 7.521, 17.942], [7.377, 7.131, 19.409], [4.359, 4.077, 13.762], [3.706, 9.632, 22.049], [1.865, 2.421, 17.938], [0.163, 7.201, 19.748], [7.206, 5.752, 23.543], [5.204, 10.179, 17.8], [8.956, 8.518, 21.775], [0.226, 9.919, 19.944], [8.888, 0.6, 19.47], [5.455, 3.268, 21.772], [0.213, 5.753, 23.546], [1.951, 1.794, 23.158], [9.176, 9.867, 17.901], [5.391, 0.9, 19.452], [3.678, 8.662, 18.352], [4.004, 4.888, 16.341], [0.206, 9.634, 22.051], [0.2, 0.499, 23.526], [8.958, 7.051, 23.171], [9.008, 5.974, 15.824], [7.204, 4.386, 22.068], [1.718, 4.795, 17.999], [3.702, 2.942, 23.587], [0.21, 8.197, 23.585], [8.025, 7.544, 14.792], [5.276, 7.355, 17.7], [7.214, 5.347, 16.433], [0.41, 3.542, 18.494], [7.932, 0.443, 13.179], [1.448, 4.627, 11.62], [9.611, 4.422, 14.833], [10.426, 1.953, 19.301], [9.206, 7.956, 13.492], [5.253, 6.747, 15.019], [7.217, 8.725, 17.801], [10.48, 7.111, 14.356], [5.183, 2.29, 17.731], [6.313, 8.132, 14.584], [6.21, 8.751, 12.946], [0.953, 6.234, 12.03], [3.632, 1.905, 12.413], [3.913, 5.488, 14.674], [5.488, 5.888, 16.641]]}, "structure_after_r2SCAN": {"cell_angstrom": [10.5, 10.5, 29.0], "elements": "Si O O Si O O O O O O O O O O Si O O O O Si O Si O Si O O O Si O O Si O Si Si O O O O O Si O O Si Si Si Si Si O O O O O O Si Si O O O Si Si Si Si O O O O O O Si Si O O O O O Hf O O Hf Hf O O O Hf Hf O Hf O Hf O O Hf O O O O O O O O O O Hf Hf O Hf O Hf Hf Hf O O Hf O O O O O O O O Hf O O O O O O Hf O O Hf O Hf Hf O Hf O Hf Hf Hf O O O O O O Al Ca Al O O Al O Ca O O Al O O O Al Al", "tags": "0110000011001011011111110101001001100110111010111110011011000011000001101222211212122212221112222212212111211111211122111211212112221111222121221111111111111111111", "positions_angstrom": [[5.218, 5.362, 8.173], [1.93, 8.494, 12.828], [8.343, 3.814, 9.478], [4.324, 3.213, 6.284], [1.137, 1.319, 6.1], [6.629, 0.207, 6.302], [0.399, 10.289, 8.254], [4.559, 6.758, 7.614], [0.453, 4.435, 9.799], [1.542, 0.454, 11.997], [2.836, 3.386, 5.642], [2.194, 7.564, 6.83], [0.841, 8.911, 10.408], [7.838, 1.337, 8.42], [0.972, 2.902, 9.377], [9.066, 6.332, 9.938], [4.456, 1.588, 6.413], [8.928, 8.934, 9.816], [5.023, 6.632, 12.022], [9.752, 3.427, 13.516], [5.213, 5.553, 9.714], [4.253, 9.954, 9.596], [3.384, 0.671, 10.166], [7.195, 3.157, 12.05], [0.028, 6.51, 5.681], [0.618, 3.59, 12.666], [10.154, 7.907, 7.835], [0.943, 9.452, 11.976], [5.563, 3.87, 5.408], [4.366, 4.037, 7.706], [2.689, 1.405, 11.408], [4.326, 9.26, 6.461], [7.028, 4.199, 6.11], [9.445, 4.976, 9.283], [8.677, 7.361, 12.15], [3.38, 8.829, 8.826], [7.637, 2.713, 6.318], [4.858, 9.218, 10.892], [6.357, 2.2, 13.114], [1.472, 2.885, 6.378], [3.337, 4.685, 11.33], [6.796, 7.68, 10.416], [5.738, 8.045, 11.588], [0.607, 7.782, 6.512], [1.619, 6.965, 13.355], [0.201, 0.11, 6.633], [8.383, 7.607, 10.62], [6.048, 4.098, 11.453], [8.438, 4.0, 12.591], [10.024, 9.479, 12.809], [4.681, 1.783, 14.985], [1.792, 2.91, 7.97], [9.182, 0.542, 6.321], [4.838, 5.185, 11.239], [8.512, 2.207, 9.598], [9.522, 5.233, 7.731], [7.788, 1.924, 11.039], [1.957, 2.669, 10.628], [10.381, 8.952, 9.067], [7.81, 1.194, 6.818], [5.103, 0.162, 6.854], [3.623, 8.076, 7.4], [10.136, 1.988, 9.485], [9.382, 1.912, 13.795], [5.194, 0.178, 8.462], [0.514, 9.245, 5.797], [6.644, 5.122, 7.405], [0.252, 3.848, 5.905], [9.777, 5.136, 6.144], [4.777, 2.577, 13.588], [2.806, 6.363, 14.198], [8.309, 4.967, 5.422], [7.709, 2.414, 16.243], [5.919, 8.862, 21.694], [5.92, 6.143, 21.509], [2.422, 7.398, 23.091], [2.422, 6.144, 21.509], [9.697, 4.607, 17.738], [9.464, 6.216, 19.339], [5.917, 2.142, 23.082], [7.803, 2.23, 19.096], [4.167, 0.849, 23.447], [4.104, 2.263, 19.575], [7.668, 9.98, 21.979], [0.67, 4.735, 21.997], [2.416, 3.617, 21.7], [6.182, 1.203, 16.113], [7.666, 3.29, 23.517], [9.416, 2.142, 23.085], [9.419, 3.621, 21.704], [9.869, 7.338, 17.459], [3.98, 3.878, 18.084], [5.959, 5.014, 18.129], [7.668, 8.544, 23.513], [2.412, 0.894, 21.496], [9.423, 6.148, 21.515], [9.416, 0.895, 21.496], [2.421, 8.864, 21.693], [6.827, 9.92, 15.268], [0.667, 3.289, 23.518], [5.917, 0.891, 21.495], [7.799, 4.965, 19.814], [4.169, 4.732, 21.989], [2.313, 1.24, 19.305], [0.661, 4.946, 19.885], [6.084, 6.479, 19.492], [4.171, 8.546, 23.512], [2.418, 6.406, 19.414], [7.598, 3.74, 17.736], [0.739, 8.929, 18.247], [7.58, 10.305, 19.823], [4.046, 4.994, 19.805], [5.92, 7.396, 23.092], [4.251, 7.547, 19.698], [2.435, 10.27, 17.938], [4.256, 10.231, 19.842], [7.666, 0.848, 23.452], [4.172, 6.101, 23.464], [2.481, 7.813, 17.868], [7.813, 7.455, 19.352], [4.634, 4.166, 13.703], [4.17, 9.981, 21.975], [2.296, 2.708, 17.871], [0.622, 7.529, 19.685], [7.67, 6.101, 23.469], [5.705, 10.43, 17.708], [9.42, 8.867, 21.701], [0.691, 10.245, 19.866], [9.348, 0.905, 19.398], [5.92, 3.616, 21.698], [0.677, 6.102, 23.472], [2.416, 2.142, 23.084], [9.636, 10.16, 17.833], [5.866, 1.178, 19.379], [4.137, 8.956, 18.276], [4.429, 5.03, 16.273], [0.671, 9.982, 21.977], [0.664, 0.848, 23.452], [9.422, 7.399, 23.098], [9.427, 6.034, 15.88], [7.669, 4.735, 21.994], [2.182, 5.09, 17.939], [4.167, 3.29, 23.513], [0.674, 8.545, 23.511], [8.33, 7.679, 14.863], [5.714, 7.6, 17.594], [7.578, 5.527, 16.392], [0.859, 3.851, 18.405], [8.119, 0.379, 13.184], [1.618, 4.554, 11.647], [9.807, 4.464, 14.789], [10.855, 2.276, 19.216], [9.464, 7.942, 13.523], [5.583, 6.888, 14.96], [7.727, 8.962, 17.687], [10.774, 7.111, 14.354], [5.65, 2.546, 17.678], [6.638, 8.268, 14.551], [6.399, 8.745, 12.886], [1.168, 6.17, 12.046], [3.724, 1.948, 12.503], [4.273, 5.614, 14.611], [5.863, 6.089, 16.584]]}, "run_times": ["melt and quench of 2 cells with the learned potential PET-MAD, 64 runs (163 atoms): 1,989 to 5,285 s each on 4 vCPUs (AMD EPYC, Intel Xeon).", "r²SCAN relaxation, 127 runs (163 atoms): 100 to 832 s each on 16 vCPUs (AMD EPYC, Intel Xeon).", "HSE06 single point, 4 runs (163 atoms): 403 to 799 s each on 16 vCPUs (AMD EPYC, Intel Xeon)."]}